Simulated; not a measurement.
{"formula": "CaAu4ZnAl2", "space_group": "R-3m", "property": "orbital make-up of the electronic states", "method": {"name": "r²SCAN, with Löwdin's projections of the states", "program": "our DFT code", "known_error": "In our tests on 61 crystals, our DFT code and VASP agreed within 0.05 eV on a centre and 1 point on a share nine times in ten, but another choice of orbitals often changes a share by 10 to 60% of itself, and typically moves a centre by 0.1 eV, or by 0.3 for an early metal's d and 0.7 for a metal's p."}, "notes": ["Our DFT code projects the states on free atoms' orbitals, made orthogonal by Löwdin's method, and our own script averages over energy, so counts and shares are approximate.", "A shell's centre is the mean energy of the middle 80% of its filled states, over all its element's atoms, and its marks are the means around their 10% and 90% points. Its count includes its share of the bonds, so a formally empty shell has one too.", "In our tests against measurement (in arXiv:1505.05245 and arXiv:2007.11150), r²SCAN put the d states of Zn and Cd 1.6 to 3.2 eV too high.", "Energies are from the Fermi level, and states are counted down to −12 eV, or −17 for Zn 3d and Al 3p. A shell may have gaps between its marks, so its centre is a mean and needn't be a level. Weight in a distant band can pull a mark far out, and the centre too.", "Densities of states are of both spins, and are converged to about 5%, except beside narrow peaks and in dips. Those at the Fermi level are averaged over about 0.1 eV, so beside a steep edge they take in its tail.", "The empty d shell of Ca is projected on for the shares, and not for the counts.", "The d shell of Ca is wide enough to take in part of the neighbours' states, so its weight at the Fermi level can be too high.", "These states are calculated without spin–orbit coupling, which would split Au 5d."], "caution": "Some of these results are doubtful; see the notes after them.", "structure": {"cell": {"a": 4.387, "c": 26.932}, "sites": [["Ca", "3a", 0, 0, 0], ["Au", "6c", 0, 0, 0.1346], ["Au", "6c", 0, 0, 0.4009], ["Zn", "3b", 0, 0, 0.5], ["Al", "6c", 0, 0, 0.2414]], "relaxed_in": "r²SCAN", "starting_structure": "a calculated one from the Alexandria database"}, "values": {"filled_shells": {"Au 5d": {"electrons_per_atom": 9.7, "centre_eV": -5.28, "lower_mark_eV": -6.9, "upper_mark_eV": -3.9}, "Zn 3d": {"electrons_per_atom": 10.0, "centre_eV": -8.1, "lower_mark_eV": -8.5, "upper_mark_eV": -6.6}, "Al 3p": {"electrons_per_atom": 2.7, "centre_eV": -3.78, "lower_mark_eV": -7.8, "upper_mark_eV": -0.6}}, "states_at_the_fermi_level_per_eV_per_atom": 0.3, "mean_states_per_eV_per_atom_in_ranges_from_the_fermi_level": {"−1.5 to 0 eV": 0.31, "−0.3 to 0 eV": 0.32, "0 to 0.3 eV": 0.3, "0 to 1.5 eV": 0.32}, "shares_at_the_fermi_level_percent": {"Al 3p": 32, "Ca 3d": 15, "Au 5d": 13, "the rest": 40}, "states_at_the_fermi_level_per_eV_per_atom_of_its_element": {"Ca 3d": 0.36, "Au 5d": 0.077, "Zn 3d": 0.005, "Al 3p": 0.39}}, "ground_state": {"method": "r²SCAN", "program": "our DFT code", "energy_above_hull_meV_per_atom": 93, "magnetic_order": "none"}, "notes_on_the_results": {"notes": ["Within 1.5 eV of the Fermi level the density of states, per eV and atom and averaged over about 0.1 eV, is highest (0.44) at +0.90 eV. Within 1.5 eV of the Fermi level it is lowest (0.25) at +1.40 eV.", "The rest of the states lies in shells that aren't named, such as most elements' outer s, or in no orbital, as between the atoms. At the Fermi level it is so large that the named shells are a poor description. Most metals' empty p shells aren't projected on, so their neighbours' counts and shares take in part of that weight."]}, "run_times": {"this_property": ["Our DFT code, r²SCAN single point with density of states, 2 runs (8 atoms, 10×10×10 k-mesh, 18×18×18 k-mesh for the density of states): 23 to 25 s each on 16 vCPUs (AMD EPYC).", "Of these, the runs added for the analysis of the shells (methods run: r²SCAN) used 6.1 vCPU-minutes.", "Of these, the runs added for the analysis of the Fermi level (methods run: r²SCAN) used 6.7 vCPU-minutes.", "A calculation may also rest on runs that weren't added for it."]}}